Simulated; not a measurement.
{"material": "amorphous Ge₃₃Te₃₉Se₂₈", "nominal_atomic_percent": {"Ge": 33.0, "Se": 28.0, "Te": 39.0}, "how_its_cells_were_made": "A learned potential (a NEP) cooled 6 melts of about 100 atoms (starting temperature 1200 K) at 0.7 K/ps, under 0.3 GPa, and another, PET-MAD, annealed them. VASP, in r²SCAN+rVV10 without spin, then relaxed each glass's atoms and volume at 0 K. The melts were cooled under a load, which was chosen to bring six trial glasses near their measured densities. So fast a quench leaves more disorder than a real glass has, and the composition may really crystallise or unmix.", "cell": "Number 3 of 6. One cell's values scatter about the glass's.", "atoms_in_the_cell": {"Ge": 33, "Se": 28, "Te": 39}, "structure": {"method": "A learned potential's quench, last relaxed in r²SCAN+rVV10 by our DFT code.", "cubic_cell_side_angstrom": 14.756, "positions_angstrom": {"Ge": [[9.17, 12.03, 0.74], [3.39, 7.25, 11.6], [13.58, 5.12, 8.31], [8.62, 1.16, 7.22], [13.56, 13.36, 10.99], [10.68, 9.64, 4.68], [4.55, 7.16, 7.8], [10.97, 3.98, 6.01], [10.07, 13.28, 11.23], [6.82, 13.76, 13.07], [7.33, 9.87, 3.11], [0.26, 6.97, 1.85], [13.37, 6.73, 5.01], [1.51, 12.2, 0.2], [5.39, 14.2, 6.04], [7.62, 8.52, 6.4], [7.38, 7.79, 11.89], [12.12, 0.15, 8.37], [12.87, 2.48, 5.5], [5.95, 14.45, 9.76], [14.39, 11.21, 11.93], [12.69, 2.81, 11.12], [3.86, 0.34, 3.39], [3.06, 8.73, 0.37], [5.11, 2.94, 5.21], [4.31, 1.43, 14.5], [11.89, 1.02, 1.91], [10.67, 12.94, 2.47], [9.69, 5.51, 14.2], [5.57, 3.96, 10.14], [5.31, 6.66, 4.14], [0.64, 9.59, 9.14], [10.23, 10.77, 11.95]], "Se": [[9.0, 9.03, 10.67], [5.34, 14.09, 0.17], [5.17, 8.85, 11.79], [8.88, 2.9, 5.53], [1.41, 9.01, 2.19], [6.72, 10.45, 5.33], [12.76, 13.58, 1.48], [3.5, 11.05, 14.48], [13.91, 7.24, 7.26], [14.3, 10.95, 14.28], [9.02, 13.93, 14.03], [10.81, 12.01, 4.65], [4.91, 4.84, 7.91], [9.41, 8.73, 2.91], [12.29, 0.21, 6.0], [9.93, 8.95, 6.86], [12.01, 13.89, 12.64], [11.22, 5.79, 4.45], [6.14, 0.88, 3.97], [0.45, 5.7, 3.89], [9.92, 0.38, 3.1], [7.42, 6.45, 5.26], [1.77, 10.53, 11.14], [7.06, 11.86, 1.84], [6.68, 11.76, 11.91], [2.86, 1.62, 1.65], [6.67, 0.93, 11.66], [6.47, 8.45, 8.51]], "Te": [[3.65, 12.5, 3.44], [1.84, 10.94, 6.99], [1.29, 5.61, 14.67], [13.76, 2.66, 13.57], [14.27, 4.97, 10.77], [9.98, 1.33, 9.42], [0.76, 14.41, 13.64], [2.29, 7.36, 9.18], [1.26, 7.94, 13.04], [9.37, 4.02, 12.04], [8.22, 13.45, 6.49], [2.71, 1.16, 12.43], [7.85, 2.33, 1.01], [12.02, 6.5, 13.67], [3.54, 7.91, 5.57], [3.68, 4.74, 11.91], [0.23, 13.05, 6.56], [11.9, 12.39, 9.05], [6.03, 1.52, 7.86], [5.84, 3.51, 14.18], [4.51, 4.48, 3.08], [14.32, 0.87, 9.7], [11.02, 4.85, 8.41], [12.52, 9.63, 10.99], [13.56, 2.66, 3.0], [10.25, 9.99, 14.43], [1.0, 12.75, 2.8], [0.11, 3.33, 6.89], [2.86, 1.32, 5.56], [11.17, 2.22, 14.43], [7.55, 12.44, 9.26], [3.53, 13.52, 10.06], [5.52, 8.31, 2.1], [12.56, 7.79, 1.29], [4.34, 11.58, 8.21], [7.75, 5.62, 10.35], [13.23, 9.24, 4.31], [7.58, 7.03, 14.32], [8.92, 4.66, 1.89]]}}, "density": {"method": "The volume that VASP's r²SCAN+rVV10 gave after the learned potential's quench.", "known_error": "It was about 4% under the measured density in 32 chalcogenide glasses and films.", "g_per_cm3": 4.95}, "thermal_conductivity": {"method": "Calculated by the harmonic theory of Allen and Feldman, in r²SCAN+rVV10 without spin, by our plane-wave PAW DFT code. That relaxed the cell's atoms again at its volume, to 0.003 eV/Å, and found its force constants by perturbation theory, at 300 eV and Γ. They were interpolated to 4×4×4 wavevectors, with the long-ranged forces of the Born charges. A mode's diffusivity sums its couplings to the others by the heat flux, and we gave that sum's delta function a Gaussian's standard deviation of 0.33 meV, which is four spacings of the lower half of the modes. The modes have Bose–Einstein statistics, and the structure is frozen at every temperature. Anharmonicity, the long free paths of sound waves, any electrons' heat and a film's interfaces are left out.", "known_error": "It usually reads low, and it failed its check on changes. For about 35 chalcogenide glasses and films at room temperature, it gave a median of about 0.75 of the measured value, and 0.6 to 1.15 for eight in ten. Most bulk selenides read about 0.7, as did Ge₂Sb₂Te₅, the best-measured film, while one laboratory's films and two Te-rich glasses mostly read high. It followed the changes among bulk Ge–Ga–Se glasses, but among like tellurides it did worse than assuming none. Other temperatures are unchecked, and many such glasses soften or crystallise below 600 K.", "at_300_k_w_per_m_k": 0.135, "along_x_y_and_z_at_300_k_w_per_m_k": [0.12, 0.132, 0.153], "by_temperature_w_per_m_k": {"100 K": 0.125, "150 K": 0.131, "200 K": 0.133, "250 K": 0.134, "300 K": 0.135, "400 K": 0.136, "500 K": 0.136, "600 K": 0.136}}, "dielectric_response": {"method": "Perturbation theory in r²SCAN+rVV10 by our DFT code, on one shifted k-point, with the ions' part from the harmonic modes at Γ. One soft mode can dominate that part in a cell.", "known_error": "These weren't checked against measurements, and defect levels in a quenched cell's gap can inflate them. In 99 chalcogenide cells the electronic constant was a median 6% above that of a method in VASP, and the static one 9%. In this cell, the program warned that the k-points may be too few for this response.", "electronic_dielectric_constant": 11.4, "static_dielectric_constant": 17.7, "mean_born_charges_e": {"Ge": 2.18, "Se": -1.73, "Te": -0.61}}, "run_times": ["r²SCAN+rVV10 relaxation, perturbation theory with a field and Allen–Feldman sums in our DFT code (100 atoms): 1,151 s on 16 vCPUs (AMD EPYC)."]}